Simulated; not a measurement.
{"formula": "MgMnCu4Al2", "space_group": "I4_1/amd", "property": "magnetic ground state among collinear orders", "method": {"name": "r²SCAN", "program": "dft", "known_error": "On metals of V to Ni other than oxides and halides in our tests, it told rightly whether a magnet has a net moment or is an antiferromagnet in 82 of 96, made strong magnets' net moments 14% too large on average, and gave moments to 13 of 22 that have no magnetic order. Its competing phases and elements may have used any of our builds. Put on one zero, their energies agreed within 0.13 meV per atom in nine of ten, but about one magnetic run in fifty ended in another state."}, "notes": ["The moments are spins alone, and a site's is that within a sphere whose radius is about 0.4 of its atom's shortest bond.", "Plain r²SCAN's moments in the antiferromagnetic metals that we tested were about right where the measured ones are large, but 1 to 2 μB too high where those are about 2 μB or less. Plain r²SCAN also gives moments, small or large, to many metals that have no magnetic order."], "caution": "Some of these results are doubtful; see the notes after them.", "values": {"magnetic_order": "antiferromagnetic", "kind_of_order_is_decided_in_this_method": true, "net_moment_μB_per_formula_unit": 0.0, "site_moments_μB": {"Mn": [3.74, -3.74]}, "list_of_orders": [{"order": "spins opposed in 1/4 of the Mn–Mn pairs at 4.25 Å, half at 5.91 Å and 3/4 at 7.28 Å", "energy_meV_per_magnetic_atom": -2.7}, {"order": "the ground state's order (spins opposed in half of the Mn–Mn pairs at 4.25 Å, none at 5.91 Å and half at 7.28 Å)", "energy_meV_per_magnetic_atom": -2.3}, {"order": "parallel spins", "energy_meV_per_magnetic_atom": 0}, {"order": "spins opposed in 1/4 of the Mn–Mn pairs at 4.25 Å, half at 5.91 Å and half at 7.28 Å", "energy_meV_per_magnetic_atom": 15.2}, {"order": "spins opposed in all of the Mn–Mn pairs at 4.25 Å, none at 5.91 Å and all at 7.28 Å", "energy_meV_per_magnetic_atom": 70}]}, "structure": {"origin_choice": 2, "cell": {"a": 5.997, "c": 11.884}, "sites": [["Mg", "4a", 0, 0.75, 0.125], ["Mn", "4b", 0, 0.25, 0.375], ["Cu", "16f", 0.2592, 0, 0], ["Al", "8e", 0, 0.25, 0.1237]], "relaxed_in": "r²SCAN", "starting_structure": "a calculated one from the Open Quantum Materials Database"}, "ground_state": {"method": "r²SCAN", "program": "dft", "energy_above_hull_meV_per_atom": 39}, "notes_on_the_results": {"notes": ["By their coarse meshes of k-points, the list's energies can be several meV off.", "Spins are opposed in half of the Mn–Mn pairs at 4.22 Å and in none at 6.00 Å. The spins form alternating (100) layers, 3.0 Å apart.", "This is the lowest state found from seven collinear starts. The list's distances and energies, per Mn, are from rougher runs with fewer k-points, on the structure relaxed from parallel spins. With the two compared states relaxed and with the full k-points, this state lies 6.8 meV per Mn below parallel spins. The order that is lowest in the list has no final run to set against this one, so the pattern of the opposed spins is in doubt. The list leaves out further states, from +59 up.", "By our own fit to the orders' energies, the couplings compete. So a non-collinear order, which this search leaves out, may be lower.", "In its magnetic order, a distortion strains the crystal by up to 0.9% and shifts atoms by up to 0.02 Å, which is averaged out in the structure that is given."]}}